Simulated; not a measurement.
{"formula": "AuZnGe", "space_group": "F-43m", "property": "Mössbauer parameters", "of": {"nucleus": "197Au"}, "method": {"name": "r²SCAN", "program": "dft", "known_error": "In our tests on ten salts, and no alloy, its splittings missed the measured ones by 0.4 mm/s on average, and by as much where they were small."}, "notes": ["The parameters are for atoms at rest. They are calculated with harder PAW data than usual. Velocities are for the γ ray of 77.3 keV.", "The line was fitted to shifts from −1.47 to +2.45 mm/s, so one outside that range may be further off.", "The values leave out spin–orbit coupling."], "values": {"sites": {"Au": {"isomer_shift_mm_per_s": null, "quadrupole_splitting_mm_per_s": 0}}}, "structure": {"cell": {"a": 6.076}, "sites": [["Au", "4a", 0, 0, 0], ["Zn", "4c", 0.25, 0.25, 0.25], ["Ge", "4d", 0.75, 0.75, 0.75]], "relaxed_in": "r²SCAN", "starting_structure": "a calculated one from the Alexandria database"}, "ground_state": {"method": "r²SCAN", "program": "dft", "energy_above_hull_meV_per_atom": 97, "magnetic_order": "none"}, "notes_on_the_results": {"notes": ["At Au the isomer shift comes out as +4.10 mm/s.", "By Löwdin's projections, Au's d orbitals hold 9.61 electrons. These counts move charge from anions to cations, so they compare only between sites with like neighbours, and to about 0.03 electron.", "The isomer shift is against a source in Pt, from the density at the nucleus by a straight line that is fitted to the measured shifts of 12 sites. It misses those by nearly a fifth of their range, so the shift isn't given as a value."]}, "run_times": {"this_property": ["r²SCAN single point with electric field gradients, 2 runs (3 atoms, 800 eV cutoff): 37 s (19×19×19 k-mesh) and 78 s (26×26×26 k-mesh) on 4 vCPUs (AMD EPYC).", "r²SCAN single point (3 atoms, 16×16×16 k-mesh): 13 s on 4 vCPUs (AMD EPYC).", "Together these used 8.5 vCPU-minutes."]}}